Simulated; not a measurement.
{"formula": "NH4NaLi2(SO4)2", "space_group": "C2", "property": "orbital make-up of the electronic states", "method": {"name": "r²SCAN, with Löwdin's projections of the states", "program": "our DFT code", "known_error": "In our tests on 61 crystals, our DFT code and VASP agreed within 0.05 eV on a centre and 1 point on a share nine times in ten, but another choice of orbitals often changes a share by 10 to 60% of itself, and typically moves a centre by 0.1 eV, or by 0.3 for an early metal's d and 0.7 for a metal's p."}, "notes": ["Our DFT code projects the states on free atoms' orbitals, made orthogonal by Löwdin's method, and our own script averages over energy, so counts and shares are approximate.", "A shell's centre is the mean energy of the middle 80% of its filled states, over all its element's atoms, and its marks are the means around their 10% and 90% points. Its count includes its share of the bonds, so a formally empty shell has one too.", "What a shell has below the lowest energy that is counted, as in the 2s bands of N, O and F, is left out, so its count can be short.", "Energies are from the valence-band top, and states are counted down to −12 eV. A shell may have gaps between its marks, so its centre is a mean and needn't be a level. Weight in a distant band can pull a mark far out, and the centre too.", "The shares of the highest filled and the lowest empty state are means over any states that are degenerate with them. Those within 0.3 eV can differ, since a flatter band nearby can outweigh that state.", "The remaining notes are on the crystal's structure and ground state.", "The gap in r²SCAN is typically 20 to 30% too narrow, by our tests."], "caution": "Some of these results are doubtful; see the notes after them.", "structure": {"cell": {"a": 27.674, "b": 4.963, "c": 8.232, "beta": 91.26}, "sites": [["Na", "2a", 0, 0, 0], ["Na", "4c", 0.1281, 0.9951, 0.1539], ["Li", "4c", 0.064, 0.4637, 0.847], ["Li", "4c", 0.1194, 0.4604, 0.5213], ["Li", "4c", 0.1898, 0.95, 0.4959], ["N", "2b", 0, 0.027, 0.5], ["N", "4c", 0.2128, 0.4718, 0.8457], ["H", "4c", 0.0146, 0.9125, 0.5923], ["H", "4c", 0.0266, 0.1468, 0.4519], ["H", "4c", 0.1883, 0.6265, 0.8285], ["H", "4c", 0.2087, 0.3246, 0.7599], ["H", "4c", 0.2071, 0.3931, 0.9602], ["H", "4c", 0.2471, 0.5502, 0.8391], ["S", "4c", 0.0509, 0.4672, 0.2033], ["S", "4c", 0.1127, 0.9579, 0.7461], ["S", "4c", 0.2072, 0.4568, 0.3123], ["O", "4c", 0.0006, 0.3672, 0.1949], ["O", "4c", 0.0524, 0.7635, 0.1925], ["O", "4c", 0.065, 0.841, 0.7832], ["O", "4c", 0.0731, 0.3727, 0.359], ["O", "4c", 0.0779, 0.3476, 0.0667], ["O", "4c", 0.1074, 0.2518, 0.7159], ["O", "4c", 0.1312, 0.8292, 0.5961], ["O", "4c", 0.1473, 0.9106, 0.8817], ["O", "4c", 0.1813, 0.327, 0.4482], ["O", "4c", 0.1897, 0.7374, 0.2942], ["O", "4c", 0.1972, 0.3002, 0.1619], ["O", "4c", 0.2404, 0.956, 0.6531]], "relaxed_in": "r²SCAN", "starting_structure": "a measured one from the Crystallography Open Database"}, "values": {"filled_shells": {"N 2p": {"electrons_per_atom": 4.2, "centre_eV": -7.14, "lower_mark_eV": -7.6, "upper_mark_eV": -5.2}, "H 1s": {"electrons_per_atom": 0.5, "centre_eV": -7.28, "lower_mark_eV": -7.9, "upper_mark_eV": -6.6}, "S 3p": {"electrons_per_atom": 1.2, "centre_eV": -5.95, "lower_mark_eV": -6.5, "upper_mark_eV": -4.3}, "O 2p": {"electrons_per_atom": 5.0, "centre_eV": -2.68, "lower_mark_eV": -6.5, "upper_mark_eV": -0.3}}, "shares_within_0.3_eV_of_the_valence_band_top_percent": {"O 2p": 99, "the rest": 1}, "shares_within_0.3_eV_of_the_conduction_band_bottom_percent": {"H 1s": 17, "O 2p": 2, "the rest": 80}, "shares_of_the_highest_filled_state_percent": {"O 2p": 99, "the rest": 1}, "shares_of_the_lowest_empty_state_percent": {"H 1s": 15, "O 2p": 1, "the rest": 83}}, "ground_state": {"method": "r²SCAN", "program": "our DFT code", "energy_above_hull_meV_per_atom": 0, "magnetic_order": "none"}, "notes_on_the_results": {"notes": ["The rest of the states lies in shells that aren't named, such as most elements' outer s, or in no orbital, as between the atoms. At the conduction-band bottom it is so large that the named shells are a poor description. Most metals' empty p shells aren't projected on, so their neighbours' counts and shares take in part of that weight."]}, "run_times": {"this_property": ["Our DFT code, r²SCAN single point with density of states (54 atoms, 75 k-points, 1,008-point k-mesh for the density of states): 8.6 min on 16 vCPUs (AMD EPYC)."]}}